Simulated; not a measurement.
{"step": "H2* → 2 H*", "face": "tetragonal MoSi₂(112)", "about": "Part of a network of reactions for the thermal atomic layer deposition of MoSi2 on itself. The slab was cut from the crystal at rev-vdW-DF2's lattice (a = 3.215, c = 7.867 Å), and is 8.3 Å thick, with its lowest 57% of atoms held and Si outermost. In rev-vdW-DF2 it had the lowest surface energy of 19 endings of 9 low-index faces that aren't polar, each in its smallest cell, at chemical potentials midway between those of the film's equilibria with its two neighbouring solids. In rev-vdW-DF2's tests of this slab with Cl, CO and an adatom, a finer k-mesh than the energies' moved an energy of adsorption by up to 0.02 eV (1.8%), a wider cell (where the site was the same) by 0.03 eV (2.3%), and more held layers by 0.09 eV (7.4%), where the percentages are of those energies' mean size. Its outer atoms shift off their symmetric places, in patterns that lie within 0.02 eV a cell of one another. The film is taken to be this form of the crystal, though it may grow in another, or be amorphous.", "method": "Plane-wave PAW DFT in our DFT code. rev-vdW-DF2 made the structures and vibrations, from starts that learned potentials proposed, and r²SCAN+rVV10, optB88-vdW and RPBE are single points on those structures. optB88-vdW is close kin to rev-vdW-DF2, so their agreement shows little, and RPBE has no dispersion, so it binds large fragments too weakly. A star marks what is adsorbed. Each fragment is alone in its cell on a clean face, where a film that grows is crowded and rough. Energies are electronic, with no zero-point energy unless they say so. The slab is Mo24Si60, with its lowest 48 atoms held, in a cell of 1.24 nm² by 25 Å, with a dipole correction. Its k-mesh is 2×2 shifted for structures and 3×3 for energies, which are extrapolated from a Gaussian smearing of 0.2 eV. Each energy had a search for lower electronic states. rev-vdW-DF2's also tested for a magnet, and the other methods have spin only where it found one. Wavenumbers are with the slab held still, so by the reduced mass the stretch of a bond to one of its atoms is too low, by up to about half where that atom is much the lighter. Reactants and products are each at their lowest found, and apart, from runs that aren't among those timed here. For a metal complex that any cycle doses, a whole silane, H2, O2, O3 and N2O, that is only among the forms in which it lands from the gas. Free molecules and solids were relaxed in rev-vdW-DF2 too, in cells and meshes of their own, and each method has one cutoff for them and the slab. Atoms count as bonded within 1.22 times the sum of their covalent radii plus 0.1 Å, and hollows of different stacking aren't told apart.", "search": "The learned potential PET-MAD began 18 scans and 40 guesses with the bonds half made, and refined the lowest, which it also tried at 24 other places. Another learned potential climbed from 32 copies of the lowest tops. DFT tried 4 of the lowest paths, and a lower one may exist. Moves between sites and conformers are taken to be faster than the step. One calculator jumped between all these structures, which is the likely cause of any warning on its trajectory's energy.", "known_errors": ["Against 15 barriers of small molecules on Ru, Rh, Ir and NiAl, derived from measurements (three are those of functionals that match molecular beams, one of them RPBE), the mean absolute error was 0.41 eV (46% of the mean size) in rev-vdW-DF2, 0.50 (55%) in r²SCAN+rVV10, 0.35 (39%) in optB88-vdW and 0.16 (18%) in RPBE. On average rev-vdW-DF2 put the 7 from the gas 0.56 eV (77%) too low, the 5 splittings on the surface 0.29 eV (31%) too low and the 3 recombinations 0.28 eV (22%) too high. In rev-vdW-DF2, 29 differences between them of over 0.2 eV (0.87 on average) were 58% off, and 86% had the right sign. So rev-vdW-DF2 missed our pass mark (0.2 eV and 25%, with differences under 50% off and 85% right in sign). RPBE met it. Trends between faces are barely tested. No measured case had a halogen, a precursor or a large ligand, or was on Mo or a silicide.", "A random 162 steps were searched again on PET-MAD alone, about three times as hard and from another seed. In rev-vdW-DF2 its top was over 0.1 eV lower (about 14% of a typical barrier) in 24, and that much higher in 11. Only 10 of the lower ones were converged saddles that lead to the products, and those were at most 0.5 eV lower.", "As a test of the program alone, VASP made r²SCAN+rVV10 single points on the same structures for 1099 steps of smaller fragments without spin. Its barriers differed from our DFT code's by a mean 0.004 eV (0.6% of their mean size), and by at most 0.03."], "outcome": "The top is a saddle that was converged on DFT's forces, with a negative curvature along its mode. DFT relaxations from its two sides gave the structures before and after it. Those could stop at 0.05 eV/Å, so either may be a shelf and no true minimum.", "top_above_the_reactants_eV": {"rev-vdW-DF2": 0.7, "r²SCAN+rVV10": 0.66, "optB88-vdW": 0.76, "RPBE": 0.78, "range": "0.12 eV, 17% of their mean size (0.10 eV without RPBE)"}, "top_above_the_free_molecule_eV": {"rev-vdW-DF2": 0.64, "r²SCAN+rVV10": 0.61, "optB88-vdW": 0.69, "RPBE": 0.8, "range": "0.19 eV, 28% of their mean size (0.08 eV without RPBE)", "signs": "agree"}, "reaction_energy_eV": {"rev-vdW-DF2": -0.98, "r²SCAN+rVV10": -1.19, "optB88-vdW": -1.0, "RPBE": -0.97, "range": "0.22 eV, 21% of their mean size (0.21 eV without RPBE)", "signs": "agree"}, "rates": {"about": "By transition-state theory, at kT/h over the highest in free energy of the top and the two sides, with no tunnelling, diffusion or count of equivalent paths. Where two fragments meet, a constant is per site, and is to be multiplied by both coverages. The adsorbate's atoms vibrate harmonically on a rigid slab, with imaginary modes and those under 50 cm⁻¹ raised to that, which understates the entropy of what is loosely bound.", "°C": [200, 300, 400], "forward": {"rev-vdW-DF2_zero_point_change_to_the_top_eV": -0.02, "rev-vdW-DF2_prefactor_over_the_top_at_300_°C_per_s": "1.5e+10", "log10_rate_constant_per_s": {"rev-vdW-DF2": [3.1, 4.2, 4.9], "r²SCAN+rVV10": [3.4, 4.5, 5.2], "optB88-vdW": [2.4, 3.6, 4.5], "RPBE": [2.2, 3.5, 4.3], "range": [1.2, 1.0, 0.9], "range_without_RPBE": [1.0, 0.9, 0.7]}}, "backward": {"rev-vdW-DF2_zero_point_change_to_the_top_eV": -0.1, "rev-vdW-DF2_prefactor_over_the_top_at_300_°C_per_s": "9.0e+12", "log10_rate_constant_per_s": {"rev-vdW-DF2": [-3.9, -0.9, 1.2], "r²SCAN+rVV10": [-5.8, -2.5, -0.1], "optB88-vdW": [-4.7, -1.6, 0.6], "RPBE": [-4.6, -1.5, 0.7], "range": [1.9, 1.6, 1.3], "range_without_RPBE": [1.9, 1.6, 1.3]}}, "from_the_gas": {"about": "Of an ideal gas that is trapped at every collision, and then either leaves or takes this step, on 15 sites a nm².", "collisions_per_site_and_s_at_10_Pa": [57000.0, 52000.0, 48000.0], "log10_chance_per_collision": {"rev-vdW-DF2": [-8.4, -7.2, -6.4], "r²SCAN+rVV10": [-8.1, -7.0, -6.2], "optB88-vdW": [-8.9, -7.7, -6.8], "RPBE": [-10.2, -8.7, -7.6], "range": [2.1, 1.7, 1.4], "range_without_RPBE": [0.8, 0.7, 0.6]}}}, "in_rev-vdW-DF2": {"apart": {"H2*": "no bond to the slab", "H*": "H to 1 Si"}, "along_the_path": {"before": {"eV_against_the_top_on_the_structures_mesh": -0.74, "parting_H1–H2_Å": 0.75, "bonded": "no bond to the slab"}, "top": {"eV_against_the_top_on_the_structures_mesh": 0.0, "parting_H1–H2_Å": 0.95, "bonded": "H to 1 Si (×2)"}, "after": {"eV_against_the_top_on_the_structures_mesh": -1.07, "parting_H1–H2_Å": 2.99, "bonded": "H to 2 Si; H to 1 Si"}}, "at_the_top": {"bonds_to_the_slab_Å": {"H1–Si(s)": [1.9], "H2–Si(s)": [1.77]}, "own_bonds_Å": {"H1–H2": 0.95}, "bader_charge_e": -0.29, "bader_charges_e": {"H1": -0.06, "H2": -0.23}, "work_function_eV": {"clean": 4.58, "with_it": 4.54}, "largest_move_of_a_slab_atom_Å": 0.47, "wavenumbers_cm-1": "871i 383 602 836 1109 1610", "structure_Å": "H1 0.00 0.00 1.05; H2 0.78 -0.38 1.43; Si(s) -1.15 -0.26 -0.43; Si(s) 1.63 -1.15 0.07"}}, "run_times": ["a search for a fragment's poses with the learned potential PET-MAD (86 atoms): 152 s on 16 vCPUs (AMD EPYC).", "a search for a step's saddles with the learned potential PET-MAD (86 atoms): 1,410 s on 16 vCPUs (AMD EPYC).", "rev-vdW-DF2 search for a saddle and its ends in our DFT code, with the learned potential PET-MAD choosing the steps, 2 runs (86 atoms): 491 to 1,427 s each on 16 vCPUs (AMD EPYC).", "rev-vdW-DF2 relaxation of a slab in our DFT code (84 atoms): 23 s on 16 vCPUs (AMD EPYC).", "rev-vdW-DF2 single point on a slab in our DFT code, with a search for lower electronic states, 3 runs (84 to 86 atoms): 16 to 278 s each on 16 vCPUs (AMD EPYC).", "r²SCAN+rVV10 single point on a slab in our DFT code, with a search for lower electronic states, 2 runs (84 to 86 atoms): 92 to 131 s each on 16 vCPUs (AMD EPYC).", "optB88-vdW single point on a slab in our DFT code, with a search for lower electronic states, 2 runs (84 to 86 atoms): 29 to 47 s each on 16 vCPUs (AMD EPYC).", "RPBE single point on a slab in our DFT code, with a search for lower electronic states, 2 runs (84 to 86 atoms): 37 to 41 s each on 16 vCPUs (AMD EPYC).", "searches for saddles and their ends with a learned potential, and not DFT (86 atoms): 16 s on one shared H100.", "rev-vdW-DF2 force constants of an adsorbate by finite differences in our DFT code (86 atoms): 128 s on 16 vCPUs (AMD EPYC)."]}